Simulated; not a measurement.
{"formula": "In4Se3S", "space_group": "P6_3mc", "property": "lattice thermal conductivity", "of": {"temperature_K": 600}, "method": {"name": "the phonons' Boltzmann equation with three-phonon, four-phonon and isotope scattering, and wave-like tunnelling between branches, on forces from r²SCAN+rVV10", "program": "The DFT code, phono3py 4.13 and FourPhonon 1.3, with our own scripts for the force constants", "known_error": "In our test of r²SCAN+rVV10 near 300 K on 14 crystals of layers or chains, and none of molecules, it was typically a factor of 1.4 from the measured value, and mostly too high."}, "notes": ["Se and S are ordered here on sites with like surroundings, over which a real sample may mix them at random. The conductivity is the ordered model's. Scattering by disorder is left out, so the disordered alloy's may be several times lower, above all where it mixes unlike masses.", "The conductivity is a mean over directions, for the perfect lattice as it is at 0 K, whether or not that survives to this temperature.", "The force constants were fitted to the forces in 84 randomly displaced supercells, with Born charges found by perturbation theory with r²SCAN.", "Across weak bonds the value is the least sure: in three layered crystals, other random supercells moved it by 11 to 24%, and the ratio of the best direction to the worst by up to 37%.", "The strongest bonds set the cubic forces' share, which says little of a loosely held atom.", "The carriers' medians are weighted by the heat that each mode carries, and that of the free path needn't be the product of the other two. These medians follow whichever modes still carry the heat, so more scattering can raise them.", "The carriers' speed along a direction is only its part that way, and the figures that name no direction are of the mean.", "Branches are counted from the lowest at each wavevector.", "The phonons' mesh has 507 wavevectors, and a listed mode's share of the heat is that of all its equivalent wavevectors together. The modes nearest Γ also stand for the longer waves that the mesh misses, so their shares, and those of the lowest frequencies, depend on the mesh. The four-phonon rates are sampled at random, so the lifetime and share of a mode that is scattered mostly that way can be far off.", "Tunnelling between branches is in the conductivity, and is left out of the shares of the heat and of the medians.", "The grains' walls are taken to scatter every phonon. The values by axis within one grain have the bulk crystal's tunnelling.", "An element's sites are numbered in the order in which the structure lists them.", "Wavevectors q are in the reciprocal axes of the conventional cell."], "caution": "Some of these results are doubtful; see the notes after them.", "structure": {"cell": {"a": 3.981, "c": 33.458}, "sites": [["In", "2a", 0, 0, 0], ["In", "2a", 0, 0, 0.0834], ["In", "2b", "1/3", "2/3", 0.2467], ["In", "2b", "1/3", "2/3", 0.3299], ["Se", "2a", 0, 0, 0.2083], ["Se", "2a", 0, 0, 0.3684], ["Se", "2b", "1/3", "2/3", 0.9615], ["S", "2b", "1/3", "2/3", 0.1164]], "relaxed_in": "r²SCAN+rVV10", "starting_structure": "a calculated one, made by putting other elements into a structure from the Materials Project or the Crystallography Open Database and relaxing it with the learned potential PET-OMat"}, "values": {"conductivity_W_per_m_K": 3.3, "conductivity_by_axis_W_per_m_K": {"a": 4.8, "b": 4.8, "c": 0.43}, "isotopically_pure_conductivity_W_per_m_K": 3.3, "conductivity_in_100_nm_grains_W_per_m_K": 2.3, "conductivity_by_axis_within_one_100_nm_grain_W_per_m_K": {"a": 3.3, "b": 3.3, "c": 0.27}, "frequency_below_which_heat_is_carried_in_100_nm_grains_cm-1": {"50%": 49, "90%": 83}, "percent_of_heat_by_the_lowest_three_branches_in_100_nm_grains": 16, "lattice_thermal_diffusivity_mm2_per_s": 2.3, "isochoric_heat_capacity_MJ_per_m3_K": 1.42, "heat_carriers": {"median_free_path_nm": 35, "median_speed_km_per_s": 1.6, "median_lifetime_ps": 17, "percent_of_heat_capacity_that_carries_half_the_heat": 2.4}, "heat_carriers_along_the_best_direction": {"median_speed_km_per_s": 1.4, "median_lifetime_ps": 17, "percent_of_heat_capacity_that_carries_half_the_heat": 1.7}, "heat_carriers_along_the_worst_direction": {"median_speed_km_per_s": 1.2, "median_lifetime_ps": 39, "percent_of_heat_capacity_that_carries_half_the_heat": 0.1}, "frequency_below_which_heat_is_carried_cm-1": {"50%": 43, "90%": 78}, "percent_of_heat_by_frequency_cm-1": {"0 to 20": 14, "20 to 30": 20, "30 to 40": 12, "40 to 50": 18, "50 to 60": 13, "60 to 70": 7, "70 to 80": 8, "80 to 90": 4, "over 90": 4}, "percent_of_heat_by_branch": {"1": 7, "2": 9, "3": 4, "4": 4, "5": 7, "6": 6, "7 to 48": 63}, "modes_that_carry_the_most_heat": [{"branch": 8, "at": "q = (1/13, 0, 0)", "equivalent_wavevectors": 6, "frequency_cm-1": 27, "speed_km_per_s": 3.4, "lifetime_ps": 58, "percent_of_heat": 5.2}, {"branch": 8, "at": "q = (1/13, 0, 1/3)", "equivalent_wavevectors": 12, "frequency_cm-1": 27, "speed_km_per_s": 3.2, "lifetime_ps": 34, "percent_of_heat": 4.7}, {"branch": 2, "at": "q = (1/13, 0, 1/3)", "equivalent_wavevectors": 12, "frequency_cm-1": 16, "speed_km_per_s": 1.9, "lifetime_ps": 72, "percent_of_heat": 3.5}, {"branch": 2, "at": "q = (1/13, 0, 0)", "equivalent_wavevectors": 6, "frequency_cm-1": 16, "speed_km_per_s": 2.0, "lifetime_ps": 94, "percent_of_heat": 2.7}, {"branch": 1, "at": "q = (1/13, 0, 1/3)", "equivalent_wavevectors": 12, "frequency_cm-1": 12, "speed_km_per_s": 1.6, "lifetime_ps": 39, "percent_of_heat": 1.5}, {"branch": 9, "at": "q = (1/13, 1/13, 1/3)", "equivalent_wavevectors": 12, "frequency_cm-1": 43, "speed_km_per_s": 2.6, "lifetime_ps": 26, "percent_of_heat": 1.5}, {"branch": 5, "at": "q = (2/13, 1/13, 1/3)", "equivalent_wavevectors": 24, "frequency_cm-1": 39, "speed_km_per_s": 1.8, "lifetime_ps": 31, "percent_of_heat": 1.5}, {"branch": 4, "at": "q = (1/13, 0, 1/3)", "equivalent_wavevectors": 12, "frequency_cm-1": 18, "speed_km_per_s": 1.8, "lifetime_ps": 45, "percent_of_heat": 1.2}], "heat_capacity_weighted_anharmonic_linewidth_percent_of_frequency": 2.1, "cubic_forces_at_classical_thermal_displacements_percent_of_harmonic": 27, "four_phonon_percent_of_heat_carrying_phonons_scattering": 24, "tunnelling_percent_of_conductivity": 2}, "ground_state": {"method": "r²SCAN+rVV10", "program": "dft", "energy_above_hull_meV_per_atom": 8, "magnetic_order": "none"}, "notes_on_the_results": {"notes": ["The conductivity would be 43% higher without four-phonon scattering, and 9% lower in the relaxation-time approximation.", "Our own correction for the longest sound waves, which phono3py's mesh samples poorly, gives 9% of the conductivity.", "By the fitted force constants, the lowest optical mode at Γ is 12 cm⁻¹, moving the atoms mostly perpendicular to c, with 60% of its kinetic energy on In (30% on In4 and 29% on In3) and 40% on Se (20% on Se1 and 20% on Se2); and the lowest mode of the waves that double the cell, at A, is 7 cm⁻¹, moving the atoms mostly perpendicular to c, with 63% of its kinetic energy on In (16% on In4 and 16% on In3) and 33% on Se (11% on Se1 and 11% on Se2). Under 40 cm⁻¹ the fit can be off by tens of cm⁻¹, and can hide a weak instability.", "In its harmonic spectrum, by frozen waves, a mode at Γ or on the zone's boundary is too soft, beside the calculation's noise, to be sure of its frequency or that it's real.", "The remaining notes are on the crystal's structure and ground state.", "At its size, the gap in r²SCAN+rVV10 is typically 20 to 40% too narrow, by our tests, and can be under half the real one."]}, "run_times": {"this_property": ["Drawing of randomly displaced supercells: 1 s on 4 vCPUs (Intel Xeon).", "r²SCAN+rVV10 single point, 5 runs: from 3 s (80 atoms, 4 k-points) to 4 s (80 atoms, 12 k-points) on one H100 GPU, summing to 19 s.", "r²SCAN+rVV10 single point, 33 runs: from 12 s (64 atoms, 4 k-points) to 86 s (80 atoms, 12 k-points) on 16 vCPUs, summing to 16 min.", "r²SCAN+rVV10 single point, 50 runs: from 31 s (48 atoms, 9 k-points) to 3.8 min (80 atoms, 4 k-points) on 4 vCPUs, summing to 79 min.", "r²SCAN DFPT permittivity and Born charges with their ground state (16 atoms, 64 k-points, further k-points of its own for the field's response): 2.7 min on 4 vCPUs (AMD EPYC 9R05).", "phono3py and FourPhonon, phonon Boltzmann transport with three-phonon scattering and randomly sampled four-phonon processes, after a fit of force constants to given forces (16 atoms, 507 three-phonon q-points): 5.5 min on 16 vCPUs (AMD EPYC).", "Together these used 11 vCPU-hours and 19 s of an H100."]}}